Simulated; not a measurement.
{"formula": "Ta3N5", "space_group": "Cmcm", "property": "point defect", "of": {"defect": "Y on Ta's site", "site": ["Ta", "4c", 0, 0.1968, 0.25]}, "method": {"name": "HSE06 supercell at one k-point, with the atoms relaxed from where r²SCAN left them after a search in PBEsol, and corrected for its size, with r²SCAN's changes of energy in a larger supercell of 160 atoms", "program": "VASP 6.6.1, with our DFT code for the band gap and the permittivities, and pydefect 0.10.1 for the correction", "known_error": "This sort of defect wasn't checked systematically, but donors' levels deeper than 0.1 eV were 0.3 eV from measured ones on average, and anion vacancies' 0.5 eV; those tests had no larger supercell and no relaxation in the hybrid. This method failed a later check on impurities of many sorts, though it would have passed without the cases in Ge. It missed 11 of 52 measured levels, and we allowed at most a fifth. With each missed one put at a band edge, it was off by 17% of the gap on average, and a guess of mid-gap by 24%. That leaves out 54 more, which it hadn't settled or hadn't been run for. Of the 33 in hosts other than Ge it missed 2, and was off by 9%, against that guess's 24%."}, "notes": ["The remaining notes are on the crystal's structure and ground state.", "The gap in r²SCAN is typically 20 to 30% too narrow, by our tests."], "caution": "Some of these results are doubtful; see the notes after them.", "values": {"host_band_gap_eV": 2.24, "stable_charges": null, "transition_levels": [{"charges": "+4/+3", "above_valence_band_eV": null, "below_conduction_band_eV": null}, {"charges": "+3/+2", "above_valence_band_eV": null, "below_conduction_band_eV": null}, {"charges": "+2/-2", "above_valence_band_eV": null, "below_conduction_band_eV": null}]}, "structure": {"cell": {"a": 3.873, "b": 10.26, "c": 10.296}, "sites": [["Ta", "4c", 0, 0.1968, 0.25], ["Ta", "8f", 0, 0.1334, 0.56], ["N", "4c", 0, 0.7631, 0.25], ["N", "8f", 0, 0.047, 0.1188], ["N", "8f", 0, 0.3079, 0.0741]], "relaxed_in": "r²SCAN", "starting_structure": "a measured one from the Crystallography Open Database"}, "ground_state": {"method": "r²SCAN", "program": "our DFT code", "energy_above_hull_meV_per_atom": 0, "magnetic_order": "none"}, "notes_on_the_results": {"notes": ["Charges from +4 to −2 were calculated, in a supercell of 80 atoms whose images lie 10.3 Å apart. There, at one mean-value k-point, away from Γ, VASP relaxed 62 defect structures with PBEsol, and then, with r²SCAN, the best at each charge that the defect held. A relaxation stops, often at its first step in the second functional, once it is predicted to gain under 4 meV more in the first or 8 meV in the second, and that gain is counted. One that runs out of steps may have up to 50 meV left. The size correction (after Kumagai and Oba) uses a static permittivity of 33 to 56 by axis. Each of two sites of Ta had its own search through the charges. The numbers here are for the site Ta1, on which the defect costs least in PBEsol at a charge of −2.", "VASP then relaxed the perfect cell and six of the defect's structures in HSE06, on the same lattice. The perfect cell's atoms moved by up to 0.01 Å, which gained 0.02 eV, and the defect's structures were given the same moves beforehand. The valence-band top is the perfect cell's highest level, moved by r²SCAN's step from its k-point to the true top, and the gap of 2.2 eV is HSE06's by our DFT code. These values leave out spin–orbit coupling, which hardly changes the ground state's gap.", "With r²SCAN, VASP also relaxed the states that are stable or nearly so in a larger supercell, of 160 atoms whose images lie 12.9 Å apart, and corrected them likewise. That changed their energies by +0.11 eV at +4, −0.56 eV at +3, −0.49 eV at +2, −0.40 eV at +1, −0.33 eV at 0 and −0.02 eV at −2. HSE06 wasn't run in that cell, and its energies at those charges are given the same changes. A still larger cell might move a level by up to as much again, either way.", "As the Fermi level rises through the gap, the defect's charge seems to go from +4 to +3, then +2, then −2. (+4/+3) isn't settled, and came out 0.21 eV above the valence-band top and 2.02 eV below the conduction-band bottom. (+3/+2) isn't settled, and came out 0.69 eV above the valence-band top and 1.55 eV below the conduction-band bottom. (+2/−2) isn't settled: at a charge of −1, the search for a trapped hole found only one that has at most a quarter of its orbital on any one atom, and whose depth this method can't give. Whatever that state's energy, the charges 0 and −2 cross 0.38 eV above the valence-band top and 1.85 eV below the conduction-band bottom. The charge of +2 may not be stable at all, since the state at a charge of −1 may lie lower.", "Counting from the valence-band top, the study from r²SCAN's energies, in the same gap, has (+4/+3) at 0.19 eV; (+3/+2) at 0.67 eV; (+2/−2) unsettled at 0.78 eV.", "At a charge of −2, it has 6 N at 2.19 to 2.31 Å, where Ta had 6 N at 2.05 to 2.14 Å. At a charge of +2, it has 6 N at 2.21 to 2.27 Å, where Ta had 6 N at 2.05 to 2.14 Å, and 2 N atoms have moved 0.9 Å off their sites, and two N have formed a bond of 1.22 Å. At a charge of +3, with one unpaired electron and 66% of the atoms' spin on two N, it has 6 N at 2.19 to 2.32 Å, where Ta had 6 N at 2.05 to 2.14 Å, and 2 N atoms have moved 0.9 Å off their sites, and two N have formed a bond of 1.17 Å. At a charge of +4, it has 6 N at 2.23 to 2.67 Å, where Ta had 6 N at 2.05 to 2.14 Å (of which 3 N are now 3.77 to 3.83 Å away), and lies 2.4 Å off the site, and one N atom has moved 1.4 Å off its site, and two N have formed a bond of 1.29 Å.", "The defect's own relaxation in HSE06 gained 0.06 eV at +4, 0.07 eV at +3, 0.05 eV at +2, 0.04 eV at +1, 0.02 eV at 0 and 0.01 eV at −2.", "The following capture's numbers are only for information, and aren't settled, since one of its two states isn't counted as stable. At a charge of +1 the defect can capture a hole from the valence-band top, which frees 1.26 eV. The atoms then move, by 2.7 amu^½ Å in mass-weighted distance, and give 0.78 eV to phonons, so the emission peaks at 0.48 eV. Of that relaxation, 0.16 eV is the correction for the cell's size, mostly for the ions' polarisation beyond it. The motion and its forces are only those within the cell. By the forces that set off that motion, the phonons' mean energy is 105 meV, and so the Huang–Rhys factor is 7.4. That makes the band 0.67 eV wide at half its height in the cold, and 0.69 eV at 300 K. The two states' parabolas cross 0.08 eV up, which is the classical barrier to capture without light. Any error in HSE06's gap passes into these energies. This capture is at the level (+2/+1), 1.26 eV above the valence-band top and 0.97 eV below the conduction-band bottom. That isn't among the levels above, since the state at a charge of +1 misses being stable by 0.39 eV where it comes nearest. In that state, with one unpaired electron and 62% of the atoms' spin on two N, it has 6 N at 2.22 to 2.26 Å, where Ta had 6 N at 2.05 to 2.14 Å, and 2 N atoms have moved 0.8 to 1.0 Å off their sites, and two N have formed a bond of 1.28 Å.", "That near the valence-band top, and at so high a charge, (+4/+3) may not lie in the gap at all, given the error of the correction for the cell's size.", "The levels on the other site are only for information, and are from r²SCAN's energies in the first supercell, counted from HSE06's valence-band top. On Ta2 it costs 0.30 eV more in mid-gap, and has (0/−1) not settled; (−1/−2) at 0.25 eV. So a lower state on another site may have been missed.", "These further numbers aren't settled. By HSE06's own states, at +4, +3, +2, +1, 0 and −2, (+2/−2) lies 0.87 eV above the valence-band top.", "At a charge of +4 it has moved so far that it is really an interstitial beside a vacancy. This Y has no valence electron left to give once the defect's charge is −2, so at +2 and +4 the further holes are on the host's atoms. Only the nearest neighbours are listed, so longer bonds may be left out. An element's sites are numbered in the order in which the structure lists them.", "This defect has settled charges or levels only in r²SCAN, so no other functional confirms them.", "Across a series of dopants on Ta's site in this crystal, r²SCAN and HSE06 agree on the trend of the levels that both give as values. Among 7 dopants, 10 pairs of those levels have the same charges and lie at least 5% of the gap apart in some functional, and both put 10 of these pairs in the same order. That leaves out any level that one of them doesn't settle, on which they may agree less. On whether a dopant can turn positive, negative, both or neither anywhere in the gap, they agree for 10 of the 10 whose stable charges both give. DD-RSH-CAM has too few of those levels to be compared."]}, "run_times": {"this_property": ["Our DFT code, r²SCAN single point (16 atoms, 48 k-points): 7 s on 4 vCPUs (AMD EPYC).", "Our DFT code, HSE06 single point with band energies (16 atoms, 81 k-points, bands at 10 k-points): 2.4 min on 16 vCPUs (AMD EPYC).", "Our DFT code, r²SCAN single point with band energies (16 atoms, 96 k-points, bands at 4 k-points): 10 s on 4 vCPUs (AMD EPYC).", "Our DFT code, r²SCAN DFPT Γ-point phonons, permittivity and Born charges with their ground state (16 atoms, 80 k-points, further k-points of its own for the field's response): 58 s on 16 vCPUs (Intel Xeon).", "pydefect, finite-size charge corrections, 74 runs: 2 to 5 s each on 4 vCPUs, summing to 2.9 min.", "Its runs, timed or not, include those on the perfect crystal, and the semilocal search for the defect's structures."]}}